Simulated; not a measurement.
{"material": "amorphous Al₆₀Si₂₁B₁₉ oxynitride with 12% N", "family": "silicate glasses and oxynitrides", "design": {"base": "Al", "second": "Si", "second_percent": 21, "third": "B", "third_percent": 19, "fourth": null, "fourth_percent": 0, "nitrogen": 12}, "nominal_atomic_percent": {"Al": 23.86, "B": 7.56, "N": 7.23, "O": 53.0, "Si": 8.35}, "method": "One cell of this glass, which learned potentials quenched from the melt and DFT then relaxed. One cell's values scatter about the glass's. Springs kept the hot anions from pairing. So fast a quench leaves more disorder than a real glass has, and the composition may really crystallise or unmix. VASP then calculated the cells in r²SCAN+rVV10 at one k-point, without spin. A cell counts as relaxed if no force is over 0.15 eV/Å. A learned potential proposes how the ions follow a strain or a field, and directions in which it slides are pinned. That can leave one cell's modulus a fifth too high. The moduli are Voigt's averages, an upper bound. Neighbours are counted within 1.32 times the cation's usual distance to its three nearest anions, and their means are over the cations. The mean bond length averages each kind of bond's median. The formation energy is from the elements' crystals and molecules, whose runs had their own cutoff and k-meshes, with no correction. The electrons' responses are plain r²SCAN's. The spectrum is of independent electrons on a finer mesh, with the empty bands raised by HSE06's shift. Tauc's line is fitted where α is 30,000 to 200,000 per cm, and no gap is given where it ends well below the cells' lowest transitions. The index is at 633 nm, from ε∞ in a finite field, with that spectrum's dispersion.", "check_against_measurements": {"summary": "Against measurements on dense films and bulk glasses of oxides and oxynitrides, this method's mean error, and its root-mean-square error in a change, were: density 1% low and 5% (45 cases); Young's modulus 18% low and 21% (29 cases); index 1% high and 3% (34 cases); dielectric constant κ 3% low and 37% (76 cases); Tauc gap 13% low and 23% (31 cases, and 1 with no value). Over amorphous materials of all sorts, they were 1% high and 2% for 50 bond lengths, and 1% high and 13% for 53 coordination numbers. No formation energy or thermal conductivity was compared.", "properties": {"density": {"bar": "met", "least_change_taken_as_resolved": "12%"}, "Young's modulus": {"bar": "missed, with an error in a change of 21% (23% among films), against a bar of 11% and 64% for predicting no change", "least_change_taken_as_resolved": "26%"}, "refractive index": {"bar": "missed, with an error in a change of 4.1% among films, against a bar of 3.5% and 19% for predicting no change", "least_change_taken_as_resolved": "7%"}, "dielectric constant κ": {"bar": "missed, with an error in a change of 37% (45% among films), against a bar of 15% and 90% for predicting no change", "least_change_taken_as_resolved": "57%"}, "Tauc gap": {"bar": "missed, with an error in a change of 23%, against a bar of 9% and 39% for predicting no change", "least_change_taken_as_resolved": "26%"}, "mean bond length": {"bar": "missed, with an error in a change of 2.7% among films, against a bar of 2% and 22% for predicting no change", "least_change_taken_as_resolved": "4%"}, "mean coordination number": {"bar": "missed, with an error in a change of 13% (15% among films), against a bar of 10% and 69% for predicting no change", "least_change_taken_as_resolved": "17%"}}}, "atoms_in_the_cell": {"Al": 23, "B": 8, "N": 7, "O": 52, "Si": 8}, "density_g_per_cm3": 2.869, "youngs_modulus_gpa": 135.453, "mean_coordination": 4.282, "mean_bond_length_angstrom": 1.733, "formation_energy_ev_per_atom": -2.75, "bulk_modulus_gpa": 99.566, "shear_modulus_gpa": 53.191, "failures": [], "structure_from_the_learned_potential": {"cubic_cell_side_angstrom": 10.281, "positions_angstrom": {"Al": [[10.087, 1.195, 7.453], [6.938, 6.012, 9.082], [8.406, 0.606, 4.746], [2.801, 1.062, 0.872], [9.386, 4.124, 8.566], [5.83, 2.61, 0.332], [2.266, 3.622, 6.936], [10.268, 5.906, 6.124], [5.1, 1.752, 2.886], [6.077, 5.404, 6.152], [8.642, 3.343, 5.511], [8.061, 1.586, 2.275], [0.193, 1.22, 10.14], [4.14, 9.389, 6.324], [1.115, 9.006, 7.819], [3.429, 8.037, 9.012], [1.761, 0.868, 5.743], [5.313, 7.555, 0.801], [7.499, 5.027, 1.357], [2.855, 5.281, 4.803], [3.436, 10.047, 3.714], [7.959, 6.543, 3.882], [5.236, 4.844, 2.758]], "B": [[4.159, 5.218, 8.224], [3.159, 8.846, 1.04], [9.91, 6.509, 1.251], [8.288, 1.939, 9.686], [6.289, 2.883, 4.818], [6.141, 8.246, 8.182], [9.66, 3.706, 2.825], [4.187, 2.092, 5.737]], "N": [[3.873, 8.556, 4.735], [3.408, 3.963, 8.347], [9.68, 6.668, 4.539], [3.555, 0.819, 5.779], [6.483, 8.012, 4.06], [9.441, 2.32, 8.878], [5.789, 8.751, 6.887]], "O": [[0.587, 3.807, 2.128], [1.693, 0.384, 4.028], [8.992, 1.681, 6.103], [9.245, 4.525, 6.793], [7.303, 7.52, 8.321], [8.121, 4.827, 9.604], [3.47, 1.385, 2.468], [5.293, 0.179, 3.65], [0.607, 10.046, 6.449], [5.908, 8.969, 1.556], [7.013, 2.255, 9.421], [3.596, 6.393, 8.309], [3.542, 7.598, 0.547], [2.997, 4.65, 3.114], [3.166, 9.823, 0.063], [1.234, 2.208, 6.845], [4.657, 5.885, 5.065], [6.503, 6.358, 0.449], [2.59, 4.59, 0.6], [5.363, 3.294, 3.71], [2.928, 9.022, 7.573], [1.001, 0.569, 1.394], [8.16, 9.393, 5.642], [0.62, 5.033, 8.829], [8.533, 3.439, 2.029], [6.921, 5.349, 3.125], [7.763, 10.164, 3.06], [4.107, 2.34, 0.115], [0.287, 8.725, 3.005], [3.45, 3.323, 5.631], [5.82, 4.152, 1.176], [0.906, 6.341, 1.998], [6.346, 1.64, 1.683], [5.629, 5.227, 7.9], [2.038, 6.766, 4.242], [2.894, 9.079, 2.311], [1.599, 7.841, 9.214], [5.55, 2.112, 5.742], [8.743, 1.232, 0.565], [7.309, 6.632, 5.821], [4.722, 6.61, 2.61], [1.785, 2.196, 10.032], [9.658, 1.071, 3.367], [9.633, 3.838, 4.154], [0.304, 0.014, 8.83], [1.616, 5.039, 6.08], [0.128, 7.201, 7.44], [8.798, 6.259, 1.959], [6.93, 4.001, 5.528], [9.86, 6.864, 10.253], [5.25, 8.275, 9.243], [7.438, 2.118, 4.224]], "Si": [[0.667, 7.248, 3.622], [2.929, 3.374, 9.832], [1.827, 4.826, 1.997], [6.992, 8.313, 5.761], [6.367, 9.395, 3.0], [0.558, 6.641, 8.949], [0.575, 0.058, 2.892], [4.781, 7.363, 4.084]]}}, "structure_relaxed_by_dft": {"cubic_cell_side_angstrom": 10.253, "positions_angstrom": {"Al": [[10.05, 1.184, 7.433], [6.922, 5.999, 9.066], [8.391, 0.605, 4.727], [2.79, 1.063, 0.866], [9.357, 4.114, 8.551], [5.81, 2.591, 0.312], [2.241, 3.62, 6.924], [10.234, 5.904, 6.107], [5.095, 1.751, 2.874], [6.074, 5.392, 6.135], [8.631, 3.341, 5.509], [8.043, 1.578, 2.264], [0.188, 1.213, 10.111], [4.129, 9.378, 6.305], [1.11, 8.985, 7.794], [3.417, 8.023, 8.989], [1.748, 0.871, 5.724], [5.28, 7.515, 0.828], [7.472, 5.001, 1.351], [2.864, 5.209, 4.802], [3.434, 10.031, 3.703], [7.943, 6.523, 3.858], [5.204, 4.829, 2.743]], "B": [[4.144, 5.207, 8.2], [3.133, 8.814, 1.038], [9.873, 6.498, 1.248], [8.26, 1.924, 9.644], [6.28, 2.88, 4.801], [6.125, 8.231, 8.169], [9.642, 3.694, 2.815], [4.176, 2.107, 5.721]], "N": [[3.849, 8.538, 4.724], [3.41, 3.941, 8.312], [9.658, 6.651, 4.523], [3.544, 0.839, 5.759], [6.464, 7.982, 4.055], [9.415, 2.312, 8.847], [5.78, 8.745, 6.875]], "O": [[0.602, 3.804, 2.121], [1.692, 0.375, 4.021], [8.959, 1.682, 6.089], [9.222, 4.522, 6.785], [7.295, 7.508, 8.311], [8.097, 4.806, 9.597], [3.463, 1.372, 2.465], [5.289, 0.187, 3.653], [0.595, 10.018, 6.42], [5.866, 8.944, 1.561], [6.981, 2.222, 9.371], [3.581, 6.381, 8.274], [3.513, 7.561, 0.548], [3.023, 4.617, 3.092], [3.144, 9.789, 0.053], [1.224, 2.204, 6.83], [4.647, 5.871, 5.06], [6.48, 6.34, 0.459], [2.6, 4.587, 0.584], [5.338, 3.288, 3.702], [2.92, 9.003, 7.55], [1.005, 0.567, 1.386], [8.15, 9.371, 5.625], [0.618, 5.02, 8.834], [8.515, 3.432, 2.012], [6.891, 5.329, 3.114], [7.753, 10.127, 3.042], [4.088, 2.314, 0.11], [0.294, 8.692, 2.98], [3.426, 3.352, 5.603], [5.79, 4.126, 1.165], [0.911, 6.326, 1.978], [6.331, 1.627, 1.667], [5.625, 5.223, 7.882], [2.057, 6.705, 4.209], [2.882, 9.056, 2.311], [1.593, 7.823, 9.196], [5.539, 2.13, 5.742], [8.722, 1.221, 0.564], [7.3, 6.617, 5.815], [4.704, 6.6, 2.598], [1.766, 2.2, 10.005], [9.638, 1.077, 3.353], [9.618, 3.809, 4.146], [0.309, 0.01, 8.806], [1.601, 5.036, 6.077], [0.115, 7.189, 7.423], [8.77, 6.233, 1.963], [6.932, 3.996, 5.506], [9.813, 6.877, 10.228], [5.232, 8.245, 9.231], [7.409, 2.1, 4.192]], "Si": [[0.681, 7.218, 3.612], [2.921, 3.363, 9.796], [1.843, 4.822, 1.985], [6.981, 8.292, 5.758], [6.352, 9.366, 2.998], [0.542, 6.632, 8.934], [0.577, 0.052, 2.882], [4.755, 7.341, 4.081]]}}, "run_times": ["melt and quench on the learned potential PET-MAD-S 1.6 (with VASP's single points, to correct its pressure), 6 runs (98 to 101 atoms): 7,888 to 10,934 s each on 4 vCPUs (AMD EPYC).", "r²SCAN+rVV10 relaxation in VASP, 6 runs (98 to 101 atoms): 230 to 337 s each on 16 vCPUs (AMD EPYC, Intel Xeon).", "r²SCAN response to a field in VASP, 4 runs (98 to 101 atoms): 750 to 1,447 s each on 16 vCPUs (AMD EPYC).", "r²SCAN+rVV10 force constants in VASP, 4 runs (98 to 101 atoms): 556 to 1,083 s each on 16 vCPUs (AMD EPYC).", "r²SCAN+rVV10 elastic constants in VASP, 6 runs (98 to 101 atoms): 744 to 1,086 s each on 16 vCPUs (AMD EPYC, Intel Xeon).", "HSE06 levels in VASP, 4 runs (98 to 101 atoms): 122 to 211 s each on 16 vCPUs (AMD EPYC, Intel Xeon).", "r²SCAN optical spectrum in VASP, 4 runs (98 to 101 atoms): 415 to 794 s each on 16 vCPUs (AMD EPYC)."]}